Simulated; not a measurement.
{"material": "amorphous Si₆₅Sr₂₁Al₁₄ oxynitride with 40% N", "nominal_atomic_percent": {"Al": 5.75, "N": 23.56, "O": 35.34, "Si": 26.71, "Sr": 8.63}, "how_its_cells_were_made": "The learned potential PET-MAD-S 1.6 cooled 6 melts of about 101 atoms (starting temperature 3800 to 4400 K) at 83 to 98 K/ps, with its pressure corrected to DFT's, to 45% of their starting temperature, and then to 300 K in a few ps. VASP, in r²SCAN+rVV10 without spin, then relaxed each glass's atoms and volume at 0 K. Springs kept the hot anions from pairing. So fast a quench leaves more disorder than a real glass has, and the composition may really crystallise or unmix.", "cell": "Number 2 of 6. One cell's values scatter about the glass's.", "atoms_in_the_cell": {"Al": 6, "N": 24, "O": 36, "Si": 27, "Sr": 9}, "structure": {"method": "A learned potential's quench, last relaxed in r²SCAN+rVV10 by our DFT code.", "cubic_cell_side_angstrom": 11.087, "positions_angstrom": {"Al": [[3.96, 5.87, 4.3], [5.95, 10.34, 1.19], [3.13, 10.84, 9.33], [4.26, 3.34, 10.72], [6.72, 3.53, 0.61], [7.94, 6.06, 0.34]], "N": [[9.08, 7.63, 4.23], [8.81, 6.27, 7.75], [5.44, 3.02, 7.57], [4.22, 6.9, 10.81], [2.09, 0.37, 2.61], [6.18, 5.5, 6.8], [1.57, 0.6, 9.98], [3.29, 2.13, 0.68], [10.94, 6.27, 5.81], [3.4, 1.86, 6.33], [3.1, 2.97, 9.27], [4.47, 7.29, 5.4], [10.75, 9.25, 10.49], [9.34, 6.77, 10.49], [5.47, 8.65, 1.16], [10.55, 10.63, 8.03], [6.59, 0.27, 10.93], [8.2, 3.58, 7.5], [4.06, 10.15, 5.96], [4.61, 6.41, 2.58], [5.26, 7.75, 8.14], [4.61, 0.73, 8.81], [1.97, 2.78, 4.14], [4.45, 1.87, 3.45]], "O": [[7.19, 2.35, 1.79], [5.9, 2.68, 10.34], [0.78, 3.06, 10.99], [5.03, 5.13, 9.21], [5.22, 4.47, 0.74], [6.97, 6.76, 9.94], [0.41, 2.05, 7.87], [0.59, 7.7, 3.66], [7.19, 1.22, 8.44], [7.87, 9.97, 5.2], [8.4, 5.2, 5.34], [10.74, 1.53, 3.73], [3.85, 9.49, 10.11], [10.08, 5.02, 3.46], [8.1, 4.38, 0.11], [1.99, 8.16, 5.81], [8.59, 8.78, 8.79], [9.14, 1.28, 0.42], [3.28, 9.06, 3.71], [2.18, 10.95, 7.72], [7.24, 1.67, 5.77], [2.69, 8.92, 1.22], [0.21, 5.19, 8.26], [7.2, 6.61, 1.76], [2.76, 5.04, 0.8], [4.28, 4.22, 4.78], [3.41, 4.96, 7.28], [2.17, 5.85, 4.38], [7.01, 7.87, 6.13], [10.93, 7.85, 8.13], [6.49, 8.37, 3.59], [1.5, 0.25, 5.24], [4.34, 10.88, 1.91], [7.33, 10.92, 2.18], [10.31, 9.94, 3.17], [10.14, 7.71, 1.71]], "Si": [[6.04, 1.17, 9.64], [10.28, 9.22, 8.84], [2.97, 9.97, 2.45], [10.53, 6.39, 7.5], [4.95, 4.63, 7.58], [1.25, 1.28, 3.93], [2.86, 0.21, 6.22], [3.51, 8.68, 5.32], [2.05, 2.17, 10.5], [9.63, 6.02, 4.64], [0.72, 0.57, 8.42], [7.66, 8.45, 4.74], [5.94, 7.49, 2.32], [3.62, 2.75, 4.62], [3.54, 1.36, 2.15], [10.27, 8.38, 3.22], [10.16, 7.97, 0.16], [1.21, 7.0, 4.97], [8.39, 7.18, 9.11], [4.04, 2.15, 7.95], [5.32, 6.74, 9.46], [4.17, 5.74, 1.09], [4.01, 8.52, 0.28], [7.85, 5.08, 6.91], [7.71, 0.96, 1.02], [5.63, 7.11, 6.61], [7.05, 2.4, 7.21]], "Sr": [[11.04, 0.08, 1.06], [9.81, 3.21, 9.5], [6.47, 9.93, 7.6], [8.59, 3.02, 3.92], [1.03, 4.27, 2.3], [2.28, 5.52, 9.41], [1.38, 3.81, 6.47], [10.02, 10.95, 5.51], [5.95, 0.15, 4.32]]}}, "density": {"method": "The volume that VASP's r²SCAN+rVV10 gave after the learned potential's quench.", "known_error": "It was 4% from the measured density (root mean square) in 45 oxide glasses and dense films.", "g_per_cm3": 3.19}, "thermal_conductivity": {"method": "Calculated by the harmonic theory of Allen and Feldman, in r²SCAN+rVV10 without spin, by our plane-wave PAW DFT code. That relaxed the cell's atoms again at its volume, to 0.003 eV/Å, and found its force constants by perturbation theory, at 500 eV and Γ. They were interpolated to 4×4×4 wavevectors, with the long-ranged forces of the Born charges. A mode's diffusivity sums its couplings to the others by the heat flux, and we gave that sum's delta function a Gaussian's standard deviation of 1.4 meV, which is four spacings of the lower half of the modes. The modes have Bose–Einstein statistics, and the structure is frozen at every temperature. Anharmonicity, the long free paths of sound waves, any electrons' heat and a film's interfaces are left out.", "known_error": "It usually reads low, and it failed its check on films. For about 55 bulk oxide glasses at room temperature, it gave a median 0.8 of the measured value, and 0.65 to 1.1 for eight in ten. About a quarter of those were measured as diffusivities, which we multiplied by our own heat capacities. For 19 oxide and nitride films the median was 0.8 too, but that range was 0.5 to 1.6, and it predicted the changes between one laboratory's films no better than assuming none. In–Zn and In–Ga–Zn oxides read 0.45 to 0.75, and no oxide of Hf or Zr could be checked. Other temperatures are nearly unchecked, and the cold values can be much lower still, as Si₃N₄'s was at 100 K.", "at_300_k_w_per_m_k": 0.783, "along_x_y_and_z_at_300_k_w_per_m_k": [0.646, 0.836, 0.868], "by_temperature_w_per_m_k": {"100 K": 0.362, "150 K": 0.519, "200 K": 0.633, "250 K": 0.718, "300 K": 0.783, "400 K": 0.872, "500 K": 0.926, "600 K": 0.961}}, "dielectric_response": {"method": "Perturbation theory in r²SCAN+rVV10 by our DFT code, on a shifted 2×2×2 mesh, with the ions' part from the harmonic modes at Γ. One soft mode can dominate that part in a cell.", "known_error": "These weren't themselves checked against measurements. In 356 oxide cells both constants were a median 2% above those of a method in VASP, whose static constant erred by about 25% against measured oxides. That one was 1.6 to 1.8 times too high for five of nine films with much La or Zr, and only 0.4 to 0.6 of the four highest measured constants, those of Nb₂O₅, SrTa₂O₆, LaLuO₃ and a bismuth borate.", "electronic_dielectric_constant": 3.06, "static_dielectric_constant": 8.69, "mean_born_charges_e": {"Al": 2.65, "N": -2.19, "O": -1.88, "Si": 3.03, "Sr": 2.49}}, "run_times": ["r²SCAN+rVV10 relaxation, perturbation theory with a field and Allen–Feldman sums in our DFT code (102 atoms): 480 s on 16 vCPUs (AMD EPYC)."]}